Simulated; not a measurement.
{"formula": "BaCaAg", "space_group": "Pmm2", "property": "magnetic ground state among collinear orders", "method": {"name": "r²SCAN", "program": "dft", "known_error": "On metals with no moment on V to Ni or in an f shell in our tests, it told rightly whether a magnet has a net moment or is an antiferromagnet in 4 of 7, gave moments to 7 of 18 that have no magnetic order, and made weak magnets' moments several times too large. Its competing phases and elements may have used any of our builds. Put on one zero, their energies agreed within 0.13 meV per atom in nine of ten, but about one magnetic run in fifty ended in another state."}, "notes": ["The moments are spins alone, and a site's is that within a sphere whose radius is about 0.4 of its atom's shortest bond.", "A label such as Ba2 counts that element's sites, in the structure's order.", "The polarisation is averaged over about 0.1 eV.", "r²SCAN can give a metal moments that are too large, or that the real one lacks, and can choose the wrong order."], "caution": "Some of these results are doubtful; see the notes after them.", "structure": {"cell": {"a": 4.311, "b": 7.252, "c": 7.843}, "sites": [["Ba", "1a", 0, 0, 0], ["Ba", "1d", 0.5, 0.5, 0.3378], ["Ca", "1a", 0, 0, 0.5026], ["Ca", "1b", 0, 0.5, 0.802], ["Ag", "2h", 0.5, 0.2027, 0.7125]], "relaxed_in": "r²SCAN", "starting_structure": "a calculated one from the Alexandria database"}, "values": {"magnetic_order": "ferromagnetic", "kind_of_order_is_decided_in_this_method": false, "net_moment_μB_per_formula_unit": 0.1, "magnetisation_T": 0.01, "site_moments_μB": {"Ba2": 0.1}, "spin_polarisation_at_fermi_level_percent": 3, "list_of_orders": [{"order": "parallel spins", "energy_meV_per_magnetic_atom": 0}, {"order": "no moments", "energy_meV_per_magnetic_atom": 46}]}, "ground_state": {"method": "r²SCAN", "program": "dft", "energy_above_hull_meV_per_atom": 64}, "notes_on_the_results": {"notes": ["By their coarse meshes of k-points, the list's energies can be several meV off.", "Another structure of this formula, one from Alexandria in space group P2_1/c, lies 31 meV per atom below the crystal.", "The magnetic order is undecided, since no order with opposed spins was tried. The values are for parallel spins.", "This is the lowest state found from two collinear starts. The list's distances and energies, per magnetic atom, are from rougher runs with fewer k-points, on the structure relaxed from parallel spins. With the two compared states relaxed and with the full k-points, the best other state lies 51 meV per magnetic atom higher. The atoms that count as magnetic here are half of the Ba."]}}